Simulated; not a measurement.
{"formula": "In2Te", "space_group": "P-3m1", "property": "surface energy and work function", "of": {"face": "(0 0 0 1)", "termination": "In, with Te at 1.82 Å beneath it as cut"}, "method": {"name": "r²SCAN+rVV10 on a slab", "program": "dft", "known_error": "In our r²SCAN tests, work functions were 0.2 eV too low on average and up to 0.7 (37 faces of 16 crystals), and five elements' mean surface energies within 21% of measurement; compounds' are untested."}, "notes": ["The surface stress is rough: in our test on one face of a metal, it went from 0.8 to 1.9 N/m with the mesh and the thickness.", "The cut breaks 18.2 In–In (3.13 Å) bonds per nm², for the two new faces together.", "The slab is bare and stoichiometric. A learned potential (PET-OMat) chose its cut and starting positions, from which r²SCAN+rVV10 relaxed it. A reconstruction may have been missed, and no other thickness was tried.", "The values leave out spin–orbit coupling."], "values": {"surface_energy_J_per_m2": 0.46, "work_function_eV": 3.81, "tensile_surface_stress_averaged_over_directions_N_per_m": 0.1, "outer_atoms_move_out_from_slab_middle_A": {"In": 0.05}}, "structure": {"cell": {"a": 4.361, "c": 5.489}, "sites": [["In", "2d", "1/3", "2/3", 0.3312], ["Te", "1a", 0, 0, 0]], "relaxed_in": "r²SCAN+rVV10", "starting_structure": "a calculated one, made by putting other elements into a structure from the Materials Project or the Crystallography Open Database and relaxing it with the learned potential PET-OMat", "slab": {"atoms": 9, "thickness_A": 16.5, "surface_cell": {"a": 4.36, "b": 4.36, "gamma": 120.0}}}, "ground_state": {"method": "r²SCAN+rVV10", "program": "dft", "energy_above_hull_meV_per_atom": 24, "magnetic_order": "none"}, "run_times": {"this_property": ["The learned potential PET-OMat, first guess at the structure, which DFT may not use (3 atoms): 7 s on 4 vCPUs (Intel Xeon).", "The learned potential PET-OMat, screening and relaxations of candidate slabs, 3 runs (at most 112 atoms): from 20 s (1 face) to 2.7 min (13 faces) on 16 vCPUs, summing to 3.5 min.", "r²SCAN+rVV10 relaxation in a fixed cell (15 atoms, 81 k-points, cell with vacuum, 5 steps): 4 s on one H100 GPU.", "r²SCAN+rVV10 relaxation in a fixed cell (12 atoms, 63 k-points, cell with vacuum, 5 steps): 52 s on 16 vCPUs (AMD EPYC).", "r²SCAN+rVV10 single point (15 atoms, 104 k-points, cell with vacuum): 3 s on one H100 GPU.", "r²SCAN+rVV10 single point, 3 runs: from 34 s (3 atoms, 2,184 k-points) to 74 s (12 atoms, 130 k-points, cell with vacuum) on 4 vCPUs (Intel Xeon), summing to 2.4 min.", "r²SCAN+rVV10 relaxation in a fixed cell (9 atoms, 81 k-points, cell with vacuum, 4 steps): 7 s on 16 vCPUs (AMD EPYC).", "r²SCAN+rVV10 single point, 2 runs: 19 s (3 atoms, 2,028 k-points) and 20 s (9 atoms, 169 k-points, cell with vacuum) on 4 vCPUs.", "Together these used 84 vCPU-minutes and 7 s of an H100.", "These runs were for 3 cuts of its faces together."]}}